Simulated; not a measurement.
{"formula": "CoNiAs", "space_group": "Pnma", "property": "band gap", "method": {"name": "HSE06, without phonons or spin–orbit coupling", "program": "dft", "known_error": "In our tests HSE06 closed several narrow gaps, of up to 0.3 eV, and an optical one of 0.75 eV. A zero can also be false where the real crystal has a lower symmetry."}, "notes": ["The remaining notes are on the crystal's structure and ground state.", "r²SCAN puts the magnetic metals Cr, Fe and Co too low in energy beside many of their compounds, so one that has been made can seem unstable, most of all where that element is among its competing phases."], "caution": "The crystal's structure or ground state is in some doubt; see the notes after the results.", "structure": {"cell": {"a": 6.065, "b": 3.495, "c": 6.784}, "sites": [["Co", "4c", 0.1361, 0.25, 0.067], ["Ni", "4c", 0.036, 0.25, 0.6601], ["As", "4c", 0.2592, 0.25, 0.3738]], "relaxed_in": "r²SCAN", "starting_structure": "a guess, made by putting other elements into another crystal's structure, and relaxing or resizing it with learned potentials"}, "values": {"band_gap_eV": 0.0}, "ground_state": {"method": "r²SCAN", "program": "dft", "energy_above_hull_meV_per_atom": 86, "band_gap_eV": 0.0, "magnetic_order": "none"}, "notes_on_the_results": {"notes": ["The remaining notes are on the crystal's structure and ground state.", "Another structure of this formula, one from OQMD in space group P4/nmm, lies 14 meV per atom below the crystal."]}, "run_times": {"this_property": ["HSE06 single point with band energies (12 atoms, 108 k-points, bands at 16 k-points): 54 s on 16 vCPUs (Intel Xeon)."]}}